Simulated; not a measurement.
{"formula": "FeTe", "space_group": "Cmme", "property": "the elastic constants, and the bulk, shear and Young's moduli", "method": {"name": "small strains, starting from the crystal as relaxed in r²SCAN", "program": "our DFT code", "run_in": "r²SCAN", "as_run": ["Our DFT code strained the relaxed crystal, in r²SCAN."], "by_quantity": ["bulk modulus: r²SCAN, Hill's mean"], "in_general": "The cell is strained slightly along each independent direction, its atoms are relaxed, and the elastic constants are read from the stresses, in the ground state's own method and magnetic order. The moduli are Hill's means for a dense polycrystal at 0 K. They say how a perfect crystal gives at first, and nothing of when it yields or breaks. Our DFT code, VASP or ABINIT gives the forces and stresses, and our own scripts fit the constants to them. Outside our DFT code they also relax the atoms, and they correct VASP's stress for its cutoff.", "caveats": ["Real crystals have extra Fe between the layers, as in Fe₁.₀₅Te. It is left out here."]}, "notes": ["Our DFT code strained the relaxed crystal, in r²SCAN."], "caution": "Some of these results are doubtful; see the notes after them.", "values": {"bulk_modulus_in_GPa": 16, "shear_modulus_in_GPa": 13, "Young's_modulus_in_GPa": 30}, "structure": {"cell": {"a": 5.551, "b": 5.953, "c": 6.465}, "sites": [["Fe", "4a", 0.25, 0, 0], ["Te", "4g", 0, 0.25, 0.2556]], "relaxed_in": "r²SCAN", "starting_structure": "a calculated one from the Materials Project"}, "notes_on_the_results": {"notes": ["Elastic constants in GPa (atoms relaxed under strains of about 1%, x along a and y in the plane of a and b): C₁₁ = 62.6, C₁₂ = 9.5, C₁₃ = 5.8, C₂₂ = 51.1, C₂₃ = 5.8, C₃₃ = 16.0, C₄₄ = 6.5, C₅₅ = 8.3, C₆₆ = 21.9.", "A polycrystal, by Hill's mean: bulk modulus 16.1 GPa, shear modulus 12.5 GPa, Young's modulus 29.8 GPa, Poisson's ratio 0.19. The crystal is so anisotropic that the mean is only a rough guide, since Reuss's and Voigt's bounds put the bulk modulus between 13.2 and 19.1 GPa and the shear modulus between 10.4 and 14.6 GPa."], "on_the_method": {"caveats": ["Its layers, chains or molecules are all but unbound in this functional, so its volume probably depends on where the relaxation stopped."]}}, "run_times": {"this_calculation": ["Our DFT code, r²SCAN relaxation in a fixed cell for the elastic constants, 7 runs (8 atoms, 256 k-points, spin-polarised): from 6 s (1 step) to 40 s (4 steps) on 16 vCPUs, summing to 2.9 min."]}}